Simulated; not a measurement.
{"formula": "HfS2", "space_group": "P-3m1", "property": "a dopant's or impurity's charge states, levels and formation energy", "of": {"defect": "B on Hf's site"}, "series": ["Guests on Hf's site in HfS2 (P-3m1)", "B on Hf's site in different crystals"], "results": {"r²SCAN+rVV10": {"method": {"name": "r²SCAN+rVV10 supercell at one k-point, searched from several starting structures in PBEsol, corrected for its size, and set against HSE06's band edges, with the energies of the states that are stable or nearly so from a larger supercell of 108 atoms at four k-points", "program": "VASP 6.6.1 for the supercells and the alignment of the band edges, and our DFT code for the host's permittivities, gap in HSE06 and competing phases, with our own scripts for the search, the relaxations and the size correction", "known_error": "As it's run here, 23 levels of single acceptors were 0.20 eV from measured ones on average, or 48% of their mean depth, and mostly too deep. It gave no value for 1 more, which may be the harder ones. The tests of the method as it's run here weren't blind: the calculation, and our rules for which values count, were refined after results on those cases had been seen, though nothing was fitted to them. With earlier builds and no larger supercell, a blind test missed our pass mark on 15 acceptors, whose depths were 0.20 eV from measured ones on average (75% of the mean depth), and mostly too large. Formation energies were checked only for 8 interstitial 3d metals in Si, and were 0.43 eV (16%) from measured ones on average, and mostly too low.", "formation_energies": "They are VASP's, all lowered by 0.08 eV, which is our DFT code's difference from it on single points at a charge of −1, each with its own elements. That is because VASP's PAW files here are lighter."}, "values": {"host_band_gap_in_HSE06_eV": 1.85, "stable_charges": [1, -1], "transition_levels": [{"charges": "+1/-1", "above_valence_band_eV": 0.45, "below_conduction_band_eV": 1.41}], "formation_energy_with_fermi_level_at_valence_band_top_eV": {"+1": 1.83, "-1": 2.73}, "formation_energy_with_fermi_level_in_mid_gap_eV": 1.8, "growth_for_these_energies": {"favours_the_defect": "most", "chemical_potentials_from_elements_at_0_K_eV": {"B": -0.75, "Hf": -4.82}, "in_equilibrium_with": ["solid BS₂"]}}, "bader_charges": {"method": "Bader's partition of r²SCAN+rVV10's density in our DFT code, on VASP's structures and spins, in units of e. They are usually much smaller than formal charges.", "by_the_cell's_charge": {"+1": {"guest": 1.66, "atom_that_it_replaces": 2.25, "nearest_neighbours": [{"element": "S", "count": 3, "mean_charge": -1.12, "in_the_perfect_crystal": -1.12}]}, "−1": {"guest": 1.75, "atom_that_it_replaces": 2.25, "nearest_neighbours": [{"element": "S", "count": 3, "mean_charge": -1.2, "in_the_perfect_crystal": -1.12}]}}}, "second_code": {"method": "Our DFT code repeated the stable states in r²SCAN+rVV10 as single points on VASP's structures and spins, with its own PAW files and its own energies of the elements. It then searched each for a lower electronic state, with the spin free and the atoms held. The structures, the band edges, any change in a larger supercell and any hydrogen-like estimate are taken from the first calculation, so those aren't checked.", "levels_above_valence_band": {"(+1/−1)": {"VASP_eV": 0.45, "difference_as_percent_of_the_gap": -1.8}}, "formation_energy_from_the_elements_in_mid_gap": {"VASP_eV": 5.95, "dft_eV": 5.87, "difference_as_percent": -1.3}, "search_by_charge": {"+1": "It found no state more than 0.05 eV lower.", "−1": "It found no state more than 0.05 eV lower."}}, "g0w0": {"method": "Our DFT code ran G₀W₀ from r²SCAN, without spin–orbit coupling, on the host's own cell, with a k-mesh of 5×5×3, and on the defect's closed shells, with the supercell's 54 sites and one k-point. A closed shell's quasiparticle gives the level with the atoms held, and our own code corrects that for the cell's size, taking its charge as a point. VASP's energy of the relaxation that follows is added where an electron leaves, and subtracted where one arrives. A level that takes several electrons at once is the mean of its steps. These levels weren't converged in the cell's size or checked against measurements, and a d or f level can depend strongly on the functional from which G₀W₀ starts.", "host's_gap_eV": 2.16, "levels": {"(+1/−1)": {"r²SCAN+rVV10's_level_as_percent_of_HSE06's_gap": 24, "G₀W₀'s_level_above_its_valence_band_eV": 0.53, "as_percent_of_its_gap": 25, "steps": [{"from_charge": 1, "to_charge": 0, "G₀W₀'s_level_with_the_atoms_held_eV": 1.98, "change_in_a_larger_supercell_eV": 0.19}, {"from_charge": -1, "to_charge": 0, "G₀W₀'s_level_with_the_atoms_held_eV": 0.01, "r²SCAN+rVV10's_relaxation_energy_eV": 0.46, "change_in_a_larger_supercell_eV": -0.33}]}}}}, "HSE06": {"method": {"name": "HSE06 supercell at one k-point, with the atoms relaxed from where r²SCAN+rVV10 left them after a search in PBEsol, and corrected for its size, with r²SCAN+rVV10's changes of energy in a larger supercell of 108 atoms at four k-points", "program": "Our DFT code, after the semilocal runs in VASP 6.6.1, with our own scripts for the search, the relaxations and the size correction", "known_error": "As it's run here, 22 levels of single acceptors were 0.12 eV from measured ones on average, or 29% of their mean depth. It gave no value for 2 more, which may be the harder ones. The tests of the method as it's run here weren't blind: the calculation, and our rules for which values count, were refined after results on those cases had been seen, though nothing was fitted to them."}, "values": {"host_band_gap_eV": 1.86, "stable_charges": [1, -1], "transition_levels": [{"charges": "+1/-1", "above_valence_band_eV": 0.61, "below_conduction_band_eV": 1.25}]}}, "DD-RSH-CAM": {"method": {"name": "DD-RSH-CAM supercell at one k-point, with the atoms relaxed from where r²SCAN+rVV10 left them after a search in PBEsol, and corrected for its size, with r²SCAN+rVV10's changes of energy in a larger supercell of 108 atoms at four k-points", "program": "Our DFT code, after the semilocal runs in VASP 6.6.1, with our own scripts for the search, the relaxations and the size correction", "known_error": "As it's run here, 20 levels of single acceptors were 0.53 eV from measured ones on average, or 122% of their mean depth, and mostly too deep. We count that as a miss. It gave no value for 4 more, which may be the harder ones. The tests of the method as it's run here weren't blind: the calculation, and our rules for which values count, were refined after results on those cases had been seen, though nothing was fitted to them."}, "values": {"host_band_gap_eV": 2.07, "stable_charges": [1, -1], "transition_levels": [{"charges": "+1/-1", "above_valence_band_eV": 0.75, "below_conduction_band_eV": 1.32}]}}}, "formation_energy_from_the_elements_in_mid_gap": {"about": "The guest comes from its element at 0 K, and any atom that it replaces returns to its own, so no compound limits their chemical potentials. The Fermi level is in the middle of HSE06's gap, and each method has its own lowest charge there. The elements have r²SCAN's structures and magnetic orders in each method, but for weak moments and moves worth under 0.05 eV, and any change that r²SCAN found in a larger supercell is added in each. Unless it's noted otherwise, the r²SCAN and rev-vdW-DF2 values are VASP's, shifted by our DFT code's difference from it on single points in r²SCAN. The HSE06 value comes from the same code and supercells as its levels, with no dispersion forces. The rev-vdW-DF2 value comes from single points in VASP on r²SCAN's structures and spins, at each charge within 0.5 eV of the lowest in r²SCAN. HSE06's and rev-vdW-DF2's formation energies haven't been checked against measurements. HSE06's value rests on elemental Hf, and a hybrid is poorly suited to a metal with partly filled d bands.", "r²SCAN+rVV10": {"program": "VASP, shifted towards our DFT code", "charge": -1, "energy_eV": 5.87}, "HSE06": {"program": "our DFT code", "charge": -1, "energy_eV": 5.96, "by_charge_with_fermi_level_at_valence_band_top_eV": {"+1": 5.67, "−1": 6.89}}, "rev-vdW-DF2": {"program": "VASP, shifted towards our DFT code", "charge": -1, "energy_eV": 5.34}, "agreement": {"on_the_sign": "they agree", "spread_eV": 0.62, "spread_as_percent_of_the_mean_size": 11}}, "explaining_quantities": {"about": "These are for the first supercell, and the charges that came out stable, except those whose energy is only an estimate. Each functional relaxes from the last one's structure, and stops once it's predicted to gain under 8 meV more (16 in r²SCAN, after its first step), so distances may be a few hundredths of an Å off its own minimum, or still the last one's. One k-point can split bonds that should be equal, by as much as 6% for a soft centre in a narrow gap, and so a splitting of that size doesn't show a real distortion. A guest's move off its site may be false too. Orbitals are Kohn–Sham ones at the supercell's one k-point, which misses the band edges, and count from that functional's own valence-band top with no correction for the cell's charge, so they aren't transition levels. The nearest atoms needn't all be bonded.", "host_band_edges_on_r²SCAN+rVV10's_structure_with_the_mean_potentials_aligned": {"r²SCAN+rVV10": {"valence_band_top_eV": 0.0, "conduction_band_bottom_eV": 1.35}, "HSE06": {"valence_band_top_eV": -0.3, "conduction_band_bottom_eV": 1.56}}, "host_static_permittivity_in_r²SCAN_principal_values": [5.4, 35.5, 35.5], "r²SCAN+rVV10": {"moments_and_shares": "within VASP's atomic spheres", "nearest_atoms_of_the_replaced_atom_Å": {"S": [2.54, 2.54, 2.54, 2.54, 2.54, 2.54]}, "by_charge": {"+1": {"nearest_atoms_Å": {"S": [1.83, 1.85, 1.86, 2.97], "Hf": [2.72, 2.84]}, "guest_off_its_site_Å": 1.35, "largest_move_of_a_host_atom_Å": 0.77, "the_cell's_moment_μB": 0, "highest_filled_orbital": {"eV": -0.29, "percent_on_the_guest": 0}, "lowest_empty_orbital": {"eV": 1.16, "percent_on_the_guest": 9}}, "-1": {"nearest_atoms_Å": {"S": [1.84, 1.84, 1.84, 3.55, 3.57, 3.57]}, "guest_off_its_site_Å": 1.26, "largest_move_of_a_host_atom_Å": 0.27, "the_cell's_moment_μB": 0, "highest_filled_orbital": {"eV": 0.02, "percent_on_the_guest": 0}, "lowest_empty_orbital": {"eV": 1.48, "percent_on_the_guest": 0}}}}, "HSE06": {"moments_and_shares": "Hirshfeld's and Voronoi's, in our DFT code", "nearest_atoms_of_the_replaced_atom_Å": {"S": [2.54, 2.54, 2.54, 2.54, 2.54, 2.54]}, "by_charge": {"+1": {"nearest_atoms_Å": {"S": [1.83, 1.84, 1.85, 2.94], "Hf": [2.73, 2.86]}, "guest_off_its_site_Å": 1.34, "largest_move_of_a_host_atom_Å": 0.79, "the_cell's_moment_μB": 0, "highest_filled_orbital": {"eV": -0.31, "percent_on_the_guest": 0}, "lowest_empty_orbital": {"eV": 1.69, "percent_on_the_guest": 10}}, "-1": {"nearest_atoms_Å": {"S": [1.84, 1.84, 1.84, 3.53, 3.55, 3.55]}, "guest_off_its_site_Å": 1.23, "largest_move_of_a_host_atom_Å": 0.28, "the_cell's_moment_μB": 0, "highest_filled_orbital": {"eV": 0.03, "percent_on_the_guest": 1}, "lowest_empty_orbital": {"eV": 2.01, "percent_on_the_guest": 0}}}}, "DD-RSH-CAM": {"moments_and_shares": "Hirshfeld's and Voronoi's, in our DFT code", "nearest_atoms_of_the_replaced_atom_Å": {"S": [2.54, 2.54, 2.54, 2.54, 2.54, 2.54]}, "by_charge": {"+1": {"nearest_atoms_Å": {"S": [1.83, 1.84, 1.85, 2.93], "Hf": [2.73, 2.86]}, "guest_off_its_site_Å": 1.34, "largest_move_of_a_host_atom_Å": 0.8, "the_cell's_moment_μB": 0, "highest_filled_orbital": {"eV": -0.31, "percent_on_the_guest": 0}, "lowest_empty_orbital": {"eV": 1.91, "percent_on_the_guest": 9}}, "-1": {"nearest_atoms_Å": {"S": [1.84, 1.84, 1.84, 3.53, 3.55, 3.55]}, "guest_off_its_site_Å": 1.23, "largest_move_of_a_host_atom_Å": 0.28, "the_cell's_moment_μB": 0, "highest_filled_orbital": {"eV": 0.03, "percent_on_the_guest": 1}, "lowest_empty_orbital": {"eV": 2.22, "percent_on_the_guest": 0}}}}}, "structure": {"host": {"relaxed_in": "r²SCAN+rVV10", "relaxed_by": "our DFT code", "cell": {"a": 3.63, "c": 5.88}, "sites": [["Hf", "1a", 0, 0, 0], ["S", "2d", "1/3", "2/3", 0.2446]], "starting_structure": "a calculated one from the Materials Project"}, "defect_in_r²SCAN+rVV10": {"supercell_vectors_Å": [[10.891, 0.0, 0.0], [5.446, 9.432, 0.0], [0.0, 0.0, 11.76]], "the_16_nearest_atoms_from_the_guest_by_charge_Å": {"+1": [["S", 0.6, 0.38, -1.69], ["S", 0.63, -1.5, 0.87], ["S", -0.84, 1.33, 0.99], ["Hf", 2.6, -0.65, -0.49], ["Hf", 0.86, 2.68, -0.41], ["S", -2.67, -1.28, 0.25], ["S", -2.67, -0.05, -1.49], ["S", 2.66, 1.51, 0.96], ["Hf", -2.85, 2.5, -0.38], ["S", -0.96, -2.97, -2.27], ["Hf", 0.7, -3.78, -0.76], ["S", 0.78, 0.4, 3.91], ["S", -1.05, 3.46, -1.89], ["S", 2.6, -2.67, -1.98], ["Hf", -2.77, -3.69, -0.9], ["S", 4.3, 0.48, -2.01]], "-1": [["S", 0.0, 1.84, 0.12], ["S", 1.59, -0.92, 0.12], ["S", -1.59, -0.92, 0.13], ["S", 1.93, 1.11, -2.77], ["S", -1.94, 1.11, -2.78], ["S", -0.01, -2.24, -2.78], ["Hf", -1.85, 3.05, -1.37], ["Hf", 1.72, -3.13, -1.37], ["S", 1.81, 1.04, 3.21], ["Hf", 1.84, 3.06, -1.37], ["Hf", -3.58, 0.05, -1.36], ["Hf", -1.74, -3.13, -1.36], ["S", -1.81, 1.04, 3.21], ["Hf", 3.58, 0.06, -1.36], ["S", 0.0, -2.1, 3.21], ["S", 3.62, 2.09, 0.18]]}}}, "notes": {"on all the methods": ["Charges from +1 to −1 were calculated, in a supercell of 54 atoms whose images lie 10.9 Å apart. There, at one mean-value k-point, away from Γ, VASP relaxed 59 defect structures with PBEsol, and then, with r²SCAN+rVV10, the best at each charge that the defect held. A relaxation stops, often at its first step in the second functional, once it is predicted to gain under 4 meV more in the first or 8 meV in the second (16 after its first step), and that gain is counted. One that runs out of steps may have up to 50 meV left. The size correction (after Kumagai and Oba) uses a static permittivity of 5 to 36 by axis. Of the structures in PBEsol, 36 began from random distortions, at charges of +1, 0 and −1. Where PBEsol left other forms near the best there, the lowest few were relaxed in r²SCAN+rVV10 too. Last, two in PBEsol began from the best structure of a nearby charge. That stage, with its finds carried to nearby charges, lowered the first supercell's own state by 0.08 eV at +1 and 0.07 eV at 0. Since the first supercell's size can decide between close structures, two more of them, at charges of +1 and −1, were relaxed in r²SCAN+rVV10 in a larger one too. So was one that came of relaxing a winner's structure at a nearby charge in the first supercell, at a charge of 0. For the charge +1 such a structure lies 0.22 eV (12% of HSE06's gap) below the earlier choice there, and 0.08 eV above it in the first supercell. It takes that one's place in both cells. For the charge −1 such a structure lies 0.24 eV (13% of HSE06's gap) below the earlier choice there, and 0.03 eV above it in the first supercell. It takes that one's place in both cells. Of those, one gave no usable comparison. A structure that was replaced didn't go on to the hybrids, in which it could be the lower.", "This B has no valence electron left to give once the defect's charge is −1, so at +1 the further holes are on the host's atoms.", "Only the nearest neighbours are listed, so longer bonds may be left out.", "Every value leaves out spin–orbit coupling, which in r²SCAN+rVV10 hardly changes the host's gap.", "The host was relaxed with its symmetry kept. On a coarser k-mesh that both codes took, VASP's gap with the supercell's PAW files differs from our DFT code's in HSE06 by −0.019 eV (−1.0%), and in DD-RSH-CAM by −0.070 eV (−3.4%). The conduction-band bottom is set by our DFT code's gap, so depths below it from VASP's cells would change by as much against VASP's own.", "DD-RSH-CAM's share of exact exchange comes from the electronic permittivity in r²SCAN, and wasn't made self-consistent. Fitted to the screening in the random-phase approximation on r²SCAN's bands, its inverse range is 1.31 Å⁻¹.", "The search can still miss a lower structure. In 91 settled defects of a random sample, twelve further random starting structures at each charge that they held lowered the least energy at some Fermi level by over 0.1 eV in 11, in r²SCAN's first supercell. The median of those falls was 0.4 eV (17% of the gap), and the largest 1.9 eV. Counting unstable charges too, 27 of 424 states fell by over 0.1 eV. This record's values include no such further random structures.", "At a charge of +1 and 0, the stage with random starts replaced the search's earlier state, for a gain of under 0.5 eV. That earlier state may not have gone on to any larger supercell or hybrid, where it could be the lower. ", "To scale any error here, 0.1 eV is 5.4% of this crystal's gap in HSE06. The tests and other runs of ours that the methods' notes cite mostly used earlier builds of the programs."], "on r²SCAN+rVV10": ["Aligned by the mean electrostatic potential, HSE06's valence-band top lies 0.30 eV below r²SCAN+rVV10's, and its conduction-band bottom 0.20 eV above r²SCAN+rVV10's, whose gap is 1.35 eV with the supercell's settings. Unless it is said below, a deep level stays put while those edges move, so its depth changes by that edge's shift.", "With r²SCAN+rVV10, VASP also relaxed the states that are stable or nearly so in a larger supercell, of 108 atoms whose images lie 13.9 Å apart, and corrected them likewise. That changed their energies by −0.02 eV at +1, +0.16 eV at 0, +0.15 eV at 0 with the hole trapped, +0.08 eV at 0 with the hole trapped in another way and −0.16 eV at −1. In that cell they and the perfect crystal were last relaxed with four k-points in place of one, which by itself changed their energies by up to 0.01 eV, except that a state with a trapped or a widely spread carrier kept one, and takes that change from a state without it. The results include those changes, while the structures and the relaxation that follows a capture are the first cell's. Any other charge takes the change of the nearest one that was repeated without a trapped carrier, or of that one's earlier structure where the larger cell chose another. Counting from the valence-band top, and with the structures that the larger cell chose, the first cell alone gave (+1/−1) at 0.51 eV. A still larger cell might move the formation energy by up to as much again, either way.", "The level (+1/−1) takes more than one electron at once (negative U), and there the charge 0 lies 0.27 eV higher with its hole self-trapped (and its self-interaction taken out).", "At a charge of −1, it has 3 S at 1.84 Å, where Hf had 6 S at 2.54 Å (of which 3 S are now 3.57 Å away), and lies 1.3 Å off the site. At a charge of +1, it has 3 S at 1.85 Å, where Hf had 6 S at 2.54 Å (of which 3 S are now 2.97 to 3.86 Å away), and lies 1.3 Å off the site, and 2 S atoms have moved 0.7 to 0.8 Å towards the defect's site, and two S have formed a bond of 2.13 Å.", "The following capture's numbers are only for information, and aren't settled, since one of its two states is never stable. At a charge of 0 the defect can capture an electron from the conduction-band bottom, which frees 1.67 eV. The atoms then move, by 3.9 amu^½ Å in mass-weighted distance, and give 0.55 eV to phonons, so the emission peaks at 1.13 eV. Of that relaxation, 0.20 eV is the correction for the cell's size, mostly for the ions' polarisation beyond it. The motion and its forces are only those within the cell. By the forces that set off that motion, the phonons' mean energy is 28 meV, and so the Huang–Rhys factor is 19. That makes the band 0.29 eV wide at half its height in the cold, and 0.41 eV at 300 K. The two states' parabolas cross 0.58 eV up, which is the classical barrier to capture without light. Any error in HSE06's gap passes into these energies. This capture is at the level (0/−1), 0.18 eV above the valence-band top and 1.67 eV below the conduction-band bottom. That isn't among the levels above, since the state at a charge of 0 misses being stable by 0.27 eV where it comes nearest. In that state the hole traps itself. 53% of its orbital is on one S, with 6% on another S nearby. The first S's 2 bonds to Hf, of 2.41 Å, lengthen by 0.12 Å.", "With the Fermi level at the valence-band top, the formation energy is 2.54 eV at a charge of 0. By these runs that charge is never stable.", "The chemical potentials rest on energies at 0 K in r²SCAN+rVV10, by our DFT code, of the elements, the host and any competing phases, each relaxed within its symmetry and searched for lower magnetic states in small cells. Those phases were picked from lists of known and predicted crystals by earlier calculations and learned potentials' estimates, so one may have been missed. Unmeasured cells that seem to be only the host with a little of the guest weren't counted.", "The formation energy depends only on the difference between the two chemical potentials, and other pairs may give the same."], "on HSE06": ["Our DFT code then relaxed the perfect cell and four of the defect's structures in HSE06, on the same lattice but without dispersion forces. The perfect cell's atoms moved by up to 0.01 Å, which gained 0.01 eV, and the defect's structures were given the same moves beforehand. The valence-band top and the gap of 1.86 eV are HSE06's by our DFT code for the crystal's own cell, whose atoms were relaxed likewise, but on a k-mesh and with its symmetry kept. That widened the gap by 0.01 eV.", "At each structure's end our DFT code searched for a lower electronic state, with the net spin free. The atoms were held in that search, so it can miss a state that is lower only once they have moved. For the states that count it found none more than 0.03 eV lower.", "With r²SCAN+rVV10, VASP also relaxed the states that are stable or nearly so in a larger supercell, of 108 atoms whose images lie 13.9 Å apart, and corrected them likewise. That changed their energies by −0.02 eV at +1, +0.08 eV at 0 and −0.16 eV at −1. In that cell they and the perfect crystal were last relaxed with four k-points in place of one, which by itself changed their energies by up to 0.01 eV, except that a state with a trapped or a widely spread carrier kept one, and takes that change from a state without it. HSE06 wasn't run in that cell, and its energies at those charges are given the same changes. Any other charge takes the change of the nearest one that was repeated without a trapped carrier, or of that one's earlier structure where the larger cell chose another. Where its own hole is spread and not trapped, that state takes the change of the one without it.", "As the Fermi level rises through the gap, the defect's charge goes from +1 to −1. (+1/−1) lies 0.61 eV above the valence-band top and 1.25 eV below the conduction-band bottom. It takes more than one electron at once (negative U), and there the charge 0 lies 0.35 eV higher.", "Counting from the valence-band top, the study from r²SCAN+rVV10's energies, in HSE06's gap of 1.85 eV on r²SCAN's structure, has (+1/−1) at 0.45 eV.", "At a charge of −1, it has 3 S at 1.84 Å, where Hf had 6 S at 2.55 Å (of which 3 S are now 3.54 Å away), and lies 1.2 Å off the site. At a charge of +1, it has 3 S at 1.84 Å, where Hf had 6 S at 2.55 Å (of which 3 S are now 2.94 to 3.85 Å away), and lies 1.3 Å off the site, and 2 S atoms have moved 0.7 to 0.8 Å towards the defect's site, and two S have formed a bond of 2.12 Å.", "The defect's own relaxation in HSE06 gained 0.03 eV at +1, 0.05 eV at 0 and 0.03 eV at −1.", "The following capture's numbers are only for information, and aren't settled, since one of its two states isn't counted as stable. At a charge of 0 the defect can capture an electron from the conduction-band bottom, which frees 1.60 eV. Of that relaxation, 0.21 eV is the correction for the cell's size, mostly for the ions' polarisation beyond it. The motion and its forces are only those within the cell. By the forces that set off that motion, the phonons' mean energy is 40 meV, and so the Huang–Rhys factor is 9.0. That makes the band 0.29 eV wide at half its height in the cold, and 0.35 eV at 300 K. The two states' parabolas cross 1.1 eV up, which is the classical barrier to capture without light. Any error in HSE06's gap passes into these energies. This capture is at the level (0/−1), 0.26 eV above the valence-band top and 1.60 eV below the conduction-band bottom. That isn't among the levels above, since the state at a charge of 0 misses being stable by 0.35 eV where it comes nearest. In that state, with one unpaired electron and 57% of the atoms' spin on one S, it has 3 S at 1.83 Å, where Hf had 6 S at 2.55 Å (of which 3 S are now 3.46 to 3.54 Å away), and lies 1.3 Å off the site."], "on DD-RSH-CAM": ["Our DFT code then relaxed the perfect cell and four of the defect's structures in DD-RSH-CAM, on the same lattice but without dispersion forces. The perfect cell's atoms moved by up to 0.01 Å, which gained 0.02 eV, and the defect's structures were given the same moves beforehand. The valence-band top and the gap of 2.07 eV are DD-RSH-CAM's by our DFT code for the crystal's own cell, whose atoms were relaxed likewise, but on a k-mesh and with its symmetry kept. That hardly changed the gap. DD-RSH-CAM's share of exact exchange falls from 100% at short range to 13% at long range, which is the inverse of the crystal's electronic permittivity, and is half way between at 0.4 Å. Where a band edge is made of d levels whose shell isn't full, DD-RSH-CAM's gap can be far too wide: by 1 to 3 eV in the monoxides from MnO to NiO (Liu et al., 2020, J. Phys.: Condens. Matter 32, 015502). In our tests it is 0.7 eV too wide in TiO₂, whose shell is empty, and in LiCoO₂, whose cobalt has no moment, it is 6.5 eV where HSE06 gives 4.2.", "At each structure's end our DFT code searched for a lower electronic state, with the net spin free. The atoms were held in that search, so it can miss a state that is lower only once they have moved. For the states that count it found none more than 0.03 eV lower.", "With r²SCAN+rVV10, VASP also relaxed the states that are stable or nearly so in a larger supercell, of 108 atoms whose images lie 13.9 Å apart, and corrected them likewise. That changed their energies by −0.02 eV at +1, +0.08 eV at 0 and −0.16 eV at −1. In that cell they and the perfect crystal were last relaxed with four k-points in place of one, which by itself changed their energies by up to 0.01 eV, except that a state with a trapped or a widely spread carrier kept one, and takes that change from a state without it. DD-RSH-CAM wasn't run in that cell, and its energies at those charges are given the same changes. Any other charge takes the change of the nearest one that was repeated without a trapped carrier, or of that one's earlier structure where the larger cell chose another. Where its own hole is spread and not trapped, that state takes the change of the one without it.", "As the Fermi level rises through the gap, the defect's charge goes from +1 to −1. (+1/−1) lies 0.75 eV above the valence-band top and 1.32 eV below the conduction-band bottom. It takes more than one electron at once (negative U), and there the charge 0 lies 0.33 eV higher.", "Counting from the valence-band top, the study from r²SCAN+rVV10's energies, in HSE06's gap of 1.9 eV, has (+1/−1) at 0.45 eV. That puts (+1/−1) 1.41 eV below HSE06's conduction-band bottom.", "At a charge of −1, it has 3 S at 1.84 Å, where Hf had 6 S at 2.55 Å (of which 3 S are now 3.54 Å away), and lies 1.2 Å off the site. At a charge of +1, it has 3 S at 1.84 Å, where Hf had 6 S at 2.55 Å (of which 3 S are now 2.93 to 3.85 Å away), and lies 1.3 Å off the site, and 2 S atoms have moved 0.7 to 0.8 Å towards the defect's site, and two S have formed a bond of 2.12 Å.", "The defect's own relaxation in DD-RSH-CAM gained 0.02 eV at +1, 0.05 eV at 0 and 0.02 eV at −1.", "The following capture's numbers are only for information, and aren't settled, since one of its two states isn't counted as stable. At a charge of 0 the defect can capture an electron from the conduction-band bottom, which frees 1.65 eV. Of that relaxation, 0.20 eV is the correction for the cell's size, mostly for the ions' polarisation beyond it. The motion and its forces are only those within the cell. By the forces that set off that motion, the phonons' mean energy is 41 meV, and so the Huang–Rhys factor is 9.0. That makes the band 0.29 eV wide at half its height in the cold, and 0.35 eV at 300 K. The two states' parabolas cross 1.1 eV up, which is the classical barrier to capture without light. Any error in DD-RSH-CAM's gap passes into these energies. This capture is at the level (0/−1), 0.41 eV above the valence-band top and 1.65 eV below the conduction-band bottom. That isn't among the levels above, since the state at a charge of 0 misses being stable by 0.33 eV where it comes nearest. In that state, with one unpaired electron and 58% of the atoms' spin on one S, it has 3 S at 1.83 Å, where Hf had 6 S at 2.55 Å (of which 3 S are now 3.46 to 3.54 Å away), and lies 1.2 Å off the site."]}, "run_times": ["HSE06 single point, with a search for lower states, in our DFT code, 2 runs (54 atoms): 166 to 536 s each on 8 vCPUs (AMD EPYC, Intel Xeon).", "HSE06 relaxation, with a search for lower states, in our DFT code, 5 runs (54 atoms): 211 to 636 s each on 8 vCPUs (AMD EPYC, Intel Xeon).", "HSE06 band edges of the host in our DFT code (3 atoms): 7 s on 16 vCPUs (AMD EPYC).", "HSE06 relaxation of the host's own cell in our DFT code (3 atoms): 13 s on 8 vCPUs (Intel Xeon).", "HSE06 band edges of the host in our DFT code (3 atoms): 11 s on 8 vCPUs (AMD EPYC).", "DD-RSH-CAM single point, with a search for lower states, in our DFT code, 2 runs (54 atoms): 289 to 414 s each on 8 vCPUs (Intel Xeon).", "DD-RSH-CAM relaxation, with a search for lower states, in our DFT code, 5 runs (54 atoms): 252 to 729 s each on 8 vCPUs (AMD EPYC).", "DD-RSH-CAM band edges of the host in our DFT code (3 atoms): 7 s on 16 vCPUs (AMD EPYC).", "DD-RSH-CAM relaxation of the host's own cell in our DFT code (3 atoms): 11 s on 8 vCPUs (AMD EPYC).", "DD-RSH-CAM band edges of the host in our DFT code (3 atoms): 16 s on 8 vCPUs (Intel Xeon).", "HSE06 single point of a reference in our DFT code, 2 runs (2 to 12 atoms): 18 to 21 s each on 8 vCPUs (AMD EPYC).", "r²SCAN+rVV10 single point, with a search for lower states, in our DFT code, 3 runs (54 atoms): 42 to 153 s each on 8 vCPUs (AMD EPYC, Intel Xeon).", "r²SCAN+rVV10 single point of a reference in our DFT code, 2 runs (2 to 12 atoms): 3 to 22 s each on 8 vCPUs (AMD EPYC, Intel Xeon).", "G₀W₀ of the host in our DFT code (3 atoms): 8 s on 16 vCPUs (AMD EPYC).", "G₀W₀ of a doped supercell in our DFT code, 2 runs (54 atoms): 61 to 64 s each on 16 vCPUs (AMD EPYC)."]}